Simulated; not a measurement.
{"formula": "C32H26O2", "space_group": "P-1", "property": "relaxed structure and formation energy", "method": {"name": "r²SCAN+rVV10", "program": "dft", "known_error": "On molecular and organic crystals with hydrogen in our tests, none with a Hubbard U, it put 14 formation energies 0.1 eV per atom below their measured enthalpies, and made volumes 5% too small, on average. Its competing phases and elements may have used any of our builds. Put on one zero, their energies agreed within 0.13 meV per atom in nine of ten, but about one magnetic run in fifty ended in another state."}, "notes": ["The hull is built from a list of measured and predicted phases of these elements, in the same method. Most of those were relaxed by a learned potential and then loosely by DFT, which in a few left the potential's cell as it was.", "The formation energy leaves out zero-point energy, which matters with so much hydrogen.", "The cohesive energy is relative to free atoms, and not to free molecules.", "An organic compound can lie far above the hull and still keep, since its bonds change only over high barriers.", "The groups are judged by their atoms' distances, and leave out bonds to metals.", "A label such as C1 counts that element's sites, in the structure's order.", "The formation energy is relative to graphite, H₂ molecules and O₂ molecules.", "Our list of phases has no other structure of this formula, so none was compared."], "caution": "Some of these results are doubtful; see the notes after them.", "structure": {"cell": {"a": 6.8, "b": 8.611, "c": 10.306, "alpha": 99.64, "beta": 97.93, "gamma": 107.76}, "sites": [["C", "2i", 0.0044, 0.1642, 0.0514], ["C", "2i", 0.0219, 0.3336, 0.1002], ["C", "2i", 0.0777, 0.2481, 0.6036], ["C", "2i", 0.1311, 0.7031, 0.5792], ["C", "2i", 0.1205, 0.2547, 0.7417], ["C", "2i", 0.1695, 0.9443, 0.0486], ["C", "2i", 0.1758, 0.1095, 0.0991], ["C", "2i", 0.1969, 0.4439, 0.1887], ["C", "2i", 0.208, 0.2017, 0.5227], ["C", "2i", 0.2864, 0.2108, 0.7971], ["C", "2i", 0.3378, 0.8831, 0.0975], ["C", "2i", 0.3571, 0.2301, 0.1882], ["C", "2i", 0.3683, 0.3921, 0.2318], ["C", "2i", 0.3751, 0.1584, 0.5806], ["C", "2i", 0.4135, 0.8959, 0.2282], ["C", "2i", 0.4167, 0.1591, 0.7177], ["H", "2i", -0.0049, 0.614, 0.6027], ["H", "2i", 0.0195, 0.2923, 0.8036], ["H", "2i", 0.1048, 0.623, 0.9361], ["H", "2i", 0.1688, 0.8259, 0.6459], ["H", "2i", 0.2071, 0.5721, 0.2247], ["H", "2i", 0.1801, 0.1976, 0.4161], ["H", "2i", 0.2652, 0.6593, 0.5923], ["H", "2i", 0.314, 0.2151, 0.9038], ["H", "2i", 0.3398, 0.95, 0.3025], ["H", "2i", 0.3986, 0.8177, 0.0215], ["H", "2i", 0.4904, 0.1917, 0.2186], ["H", "2i", 0.4775, 0.1236, 0.518], ["H", "2i", 0.5094, 0.4824, 0.2979], ["O", "2i", 0.0935, 0.7123, 0.4418]], "relaxed_in": "r²SCAN+rVV10", "before_relaxation": {"source": "a measured one from the Crystallography Open Database", "space_group": "P-1", "cell": {"a": 6.96, "b": 8.875, "c": 10.465, "alpha": 101.5, "beta": 99.17, "gamma": 105.19}, "sites": [["C", "2i", 0.0073, 0.1625, 0.0444], ["C", "2i", 0.0256, 0.3296, 0.0891], ["C", "2i", 0.0955, 0.2495, 0.5996], ["C", "2i", 0.1182, 0.7115, 0.5852], ["C", "2i", 0.1314, 0.2528, 0.7338], ["C", "2i", 0.1667, 0.9459, 0.0495], ["C", "2i", 0.1755, 0.1087, 0.0935], ["C", "2i", 0.1966, 0.4364, 0.1735], ["C", "2i", 0.2263, 0.2071, 0.5244], ["C", "2i", 0.2943, 0.2096, 0.7907], ["C", "2i", 0.3365, 0.8863, 0.0999], ["C", "2i", 0.3538, 0.2277, 0.1808], ["C", "2i", 0.363, 0.3838, 0.2182], ["C", "2i", 0.3908, 0.1652, 0.5839], ["C", "2i", 0.402, 0.8894, 0.2265], ["C", "2i", 0.4281, 0.1635, 0.7173], ["H", "2i", 0.0041, 0.6394, 0.605], ["H", "2i", 0.0454, 0.2844, 0.7858], ["H", "2i", 0.0829, 0.634, 0.9406], ["H", "2i", 0.1434, 0.8188, 0.6389], ["H", "2i", 0.2038, 0.5444, 0.2018], ["H", "2i", 0.2049, 0.2064, 0.4342], ["H", "2i", 0.2371, 0.6772, 0.6048], ["H", "2i", 0.3154, 0.2112, 0.8811], ["H", "2i", 0.332, 0.9298, 0.2868], ["H", "2i", 0.4021, 0.8433, 0.0377], ["H", "2i", 0.4659, 0.1961, 0.2123], ["H", "2i", 0.4792, 0.1373, 0.5322], ["H", "2i", 0.4812, 0.4581, 0.2745], ["O", "2i", 0.0739, 0.7101, 0.4476]]}}, "values": {"formation_energy_eV_per_atom": -0.037, "energy_above_hull_meV_per_atom": 188, "cohesive_energy_eV_per_atom": 5.26, "band_gap_eV": 1.68, "gap_is_direct": true, "least_direct_gap_eV": 1.68, "density_g_per_cm3": 1.32, "volume_Å3_per_atom": 9.25, "magnetic_order": "none", "covalent_groups_of_non_metals_per_formula_unit": {"C32H26O2": 1}, "dimensions_of_bonding": 0, "is_polar": false, "nearest_neighbours_Å": {"C–H": 1.08, "C–C": 1.35, "C–O": 1.35}, "neighbours": {"C1, C6, C7 and C16": "3 C at 1.40 to 1.46 Å", "C2, C5, C8, C9, C10, C11, C12, C13, C14 and C15": "1 H at 1.08 to 1.09 Å and 2 C at 1.35 to 1.46 Å (C–C–C 119 to 127°)", "C3": "1 O at 1.35 Å and 2 C at 1.40 Å", "C4": "3 H at 1.09 Å and 1 O at 1.42 Å", "H1, H2, H3, H4, H5, H6, H7, H8, H9, H10, H11, H12 and H13": "1 C at 1.08 to 1.09 Å", "O": "2 C at 1.35 and 1.42 Å (117° apart)"}, "lowest_mixture_of_other_formulas": [{"formula": "CH4", "space_group": "I-43m", "share_of_atoms": 0.458, "formation_energy_eV_per_atom": -0.258, "structure_is_from": "the Materials Project"}, {"formula": "C", "share_of_atoms": 0.442}, {"formula": "H2O", "space_group": "R-3", "share_of_atoms": 0.1, "formation_energy_eV_per_atom": -1.067, "structure_is_from": "the Materials Project"}], "energy_above_that_mixture_meV_per_atom": 188}, "measured": ["Measured at an unlisted temperature: a = 6.960 Å, b = 8.875 Å, c = 10.465 Å, α = 101.50°, β = 99.17° and γ = 105.19° (He et al., The Journal of Physical Chemistry C, 2009; COD 1516423). The relaxed volume is 6.8% smaller. In the measured cell, the relaxed fractional coordinates put every atom but H within 0.16 Å of its measured place, and every H within 0.32 Å. A measured place of H is often rough, above all where it was found with X-rays, which hardly see H and put it too near the atom that it is bonded to."], "notes_on_the_results": {"notes": ["DFT reaches this structure both by itself and after a learned potential has taken the relaxation's first steps. No distortion of lower symmetry was looked for, except any that an order of spins or orbitals brings, so the crystal may be unstable against one.", "Its volume ends 7% smaller than in the measured structure from which it began. The calculation leaves out thermal and zero-point expansion.", "The strongest bonds, judged by their lengths, form separate C₃₂H₂₆O₂ groups, and the shortest contact between those is H–H at 2.22 Å. Between atoms other than H it is C–O at 3.39 Å.", "No moments survive from a start with parallel spins.", "The band gap is direct, at the zone-boundary point k = (−0.5, 0.5, 0.5). Here k is in the reciprocal axes of the conventional cell.", "In our tests on crystals of molecules, so narrow a gap in r²SCAN+rVV10 was typically 25 to 40% narrower than HSE06's, which may itself be too narrow."]}, "run_times": {"relaxation_and_ground_state": ["The learned potential PET-MAD, first guess at the structure, which DFT may not use (60 atoms): 49 s on 4 vCPUs (AMD EPYC).", "r²SCAN+rVV10 single point, 2 runs (60 atoms, spin-polarised): 11 s (16 k-points) and 13 s (18 k-points) on 16 vCPUs (AMD EPYC).", "r²SCAN+rVV10 relaxation, 4 runs (60 atoms): from 11 s (24 k-points, 2 steps) to 44 s (18 k-points, 14 steps) on 16 vCPUs (AMD EPYC), summing to 96 s.", "r²SCAN+rVV10 single point with band energies, 3 runs (60 atoms, 24 k-points): from 10 s (bands at 24 k-points) to 18 s (bands at 76 k-points) on 16 vCPUs (AMD EPYC), summing to 44 s.", "Together these used 47 vCPU-minutes."]}}